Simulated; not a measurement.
{"formula": "AcBrClF", "space_group": "R3m", "property": "spin–orbit splittings at the band edges", "method": {"name": "r²SCAN with spin–orbit coupling", "program": "dft", "known_error": "In our tests on 11 semiconductors with no atom heavier than tellurium, r²SCAN's split-off energies were typically 5% under the measured ones (in Carrier and Wei, arXiv:cond-mat/0403409), while its gaps are usually too narrow, and its spin splittings have had only one test against measurement (Sakano et al., arXiv:1205.3005)."}, "notes": ["The bands, and so the gap, were made self-consistent with spin–orbit coupling, with no atom moved.", "Coordinates of k are in the reciprocal axes of the conventional cell.", "The remaining notes are on the crystal's structure and ground state.", "The gap of a halide in r²SCAN+rVV10 is typically 25 to 35% too narrow, by our tests."], "structure": {"cell": {"a": 4.347, "c": 19.755}, "sites": [["Ac", "3a", 0, 0, 0], ["Br", "3a", 0, 0, 0.231], ["Cl", "3a", 0, 0, 0.4215], ["F", "3a", 0, 0, 0.6664]], "relaxed_in": "r²SCAN+rVV10", "starting_structure": "a calculated one from the Alexandria database"}, "values": {"r²SCAN_gap_without_the_coupling_eV": 5.05, "r²SCAN_gap_with_the_coupling_eV": 4.95, "valence_top_at": "near k = (0.02, 0, 0)", "conduction_bottom_at": "zone-boundary point k = (0, 0, 1.5)", "valence_split_off_energy_eV": 0.54, "valence_spin_splitting_meV": 5, "valence_spin_splitting_coefficient_α_eV_Å": 0.1, "conduction_spin_splitting_meV": 0, "conduction_spin_splitting_coefficient_α_eV_Å": "under 0.05"}, "ground_state": {"method": "r²SCAN+rVV10", "program": "dft", "energy_above_hull_meV_per_atom": 30, "magnetic_order": "none"}, "notes_on_the_results": {"notes": ["Without the coupling, the valence edge at Γ has three levels within 242 meV. With it, the second pair of levels there lies 152 meV lower than the first, and the third 643 meV lower. That fits one threefold level which the crystal field has split, with a split-off energy of 537 meV, though the levels' orbitals weren't examined.", "Without the coupling, the conduction edge isn't a threefold level that lies clear of the other bands, so it gets no split-off energy.", "Spins at the valence edge: the band's two branches lie 5.1 meV apart. The edge lies 0.026 Å⁻¹ from Γ, where time reversal makes them meet, and 1.2 meV higher than the band there. Near Γ they part by 2αk, with a linear coefficient α of 0.10 eV Å across [0 0 1] and next to nothing along it. The spins circle round the point at right angles to k, in Rashba's pattern. Their component along any one axis makes up at most 50% of their squared length, with each direction of k weighted by its splitting squared. Rashba's pattern makes up 100% of the spins' squared length, with the same weights.", "Spins at the conduction edge: the band's two branches lie within 1 meV of each other. Near the zone-boundary point k = (0, 0, 1.5) they have no splitting that is linear in k, or one with a coefficient under 0.05 eV Å. The fit gives about 0.018, which is too small to be resolved here."]}, "run_times": {"this_property": ["r²SCAN single point, 2 runs (4 atoms): 6 s (108 k-points) and 10 s (392 k-points) on 4 vCPUs (Intel Xeon).", "r²SCAN single point with band energies, 2 runs (4 atoms, 108 k-points): 8 s (bands at 13 k-points) and 13 s (bands at 68 k-points) on 4 vCPUs (Intel Xeon).", "r²SCAN+SOC single point with band energies (4 atoms, 108 k-points, with a search for the band edges over many further k-points): 15 s on 16 vCPUs (AMD EPYC).", "Together these used 6.5 vCPU-minutes."]}}